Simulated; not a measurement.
{"fragment": "BN(CH3)2", "formula": "BC2H6N", "face": "W(110)", "about": "Part of a network of reactions for the thermal atomic layer deposition of W on itself. The slab was cut from the crystal at rev-vdW-DF2's lattice (a = 3.172 Å), and is 6.7 Å thick, with its lowest 50% of atoms held. In rev-vdW-DF2's tests of this slab with Cl, CO and an adatom, a finer k-mesh than the energies' moved an energy of adsorption by up to 0.04 eV (2.1%), a wider cell (where the site was the same) by 0.010 eV (0.5%), and more held layers by 0.02 eV (0.8%), where the percentages are of those energies' mean size.", "method": "Plane-wave PAW DFT. rev-vdW-DF2 made the structures and vibrations, from starts that learned potentials proposed, and r²SCAN+rVV10, optB88-vdW and RPBE are single points on those structures. optB88-vdW is close kin to rev-vdW-DF2, so their agreement shows little, and RPBE has no dispersion, so it binds large fragments too weakly. A star marks what is adsorbed. Each fragment is alone in its cell on a clean face, where a film that grows is crowded and rough. Energies are electronic, with no zero-point energy unless they say so. The slab is W64, with its lowest 32 atoms held, in a cell of 1.14 nm² by 25 Å, with a dipole correction. Its k-mesh is 3×3 for structures and 3×3 for energies, which are extrapolated from a Gaussian smearing of 0.2 eV. Each energy had a search for lower electronic states. rev-vdW-DF2's also tested for a magnet, and the other methods have spin only where it found one. Free molecules and solids were relaxed in rev-vdW-DF2 too, in cells and meshes of their own, and each method has one cutoff for them and the slab. Atoms count as bonded within 1.22 times the sum of their covalent radii plus 0.1 Å, and hollows of different stacking aren't told apart. Wavenumbers are with the slab held still, so by the reduced mass the stretch of a bond to one of its atoms is too low, by up to about half where that atom is much the lighter.", "search": "The learned potential PET-MAD relaxed 112 starts, which were made by docking it at random sites. It then tried 64 changes to the lowest. Another learned potential relaxed 144 more starts. DFT relaxed 5 of the proposed structures.", "known_errors": ["Against 9 binding energies of H, O and small molecules on Ru, Rh and Ir, derived from measurements, the mean absolute error was 0.33 eV (29% of the mean size) in rev-vdW-DF2, 0.49 (43%) in r²SCAN+rVV10, 0.33 (29%) in optB88-vdW and 0.29 (25%) in RPBE. In rev-vdW-DF2, all of them were too strong. RPBE's error is mostly that of NH₃ and two alkanes, which it binds too weakly or not at all. In rev-vdW-DF2, 7 differences between them of over 0.2 eV (0.61 on average) were 25% off, and 100% had the right sign. So rev-vdW-DF2 missed our pass mark (0.2 eV and 25%, with differences under 50% off and 85% right in sign). Trends between faces are barely tested. No measured case had a halogen, a precursor or a large ligand, or was on Mo or a compound.", "A random 75 early fragments were searched again, about three times as hard and from another seed. In rev-vdW-DF2 that found a state over 0.1 eV lower (3% of a mean formation energy) in 6 of them, by at most 0.8 eV. The larger ones among them had had about 50 to 65 starts on PET-MAD, where later ones have 112."], "formation_energy_eV": {"reaction": "BH3(g) + NH3(g) + 2 CH4(g) → BN(CH3)2* + 4 H2(g)", "rev-vdW-DF2": -1.17, "r²SCAN+rVV10": -1.16, "optB88-vdW": -1.06, "RPBE": 0.15, "range": "1.32 eV, 149% of their mean size (0.11 eV without RPBE)", "signs": "differ, but only by RPBE's"}, "in_rev-vdW-DF2": {"bonded": "B to 4 W; N to 1 W", "bonds_to_the_slab_Å": {"B1–W(s)": [2.12, 2.24, 2.66, 2.67], "N2–W(s)": [2.4]}, "own_bonds_Å": {"B1–N2": 1.46, "N2–C3": 1.48, "N2–C7": 1.48}, "bader_charge_e": -0.58, "bader_charges_e": {"B1": 0.14, "N2": -1.42, "C3": 0.3, "C7": 0.3}, "work_function_eV": {"clean": 5.02, "with_it": 4.33}, "d_band_centre_of_the_bonded_atoms_when_clean_eV": 0.0, "largest_move_of_a_slab_atom_Å": 0.08, "wavenumbers_cm-1": "64 96 102 195 217 222 227 371 433 453 514 844 1004 1065 1070 1121 1123 1282 1380 1407 1411 1426 1427 1447 2907 2909 2978 2980 2996 2999", "poses_and_their_eV_above_it_on_the_structures_mesh": [["B to 4 W; N to 1 W", 0.0], ["B to 4 W", 0.11], ["B to 3 W; N to 1 W", 0.16], ["B to 4 W", 0.23]], "structure_Å": "B1 0.00 0.00 1.50; N2 -0.67 -0.94 2.40; C3 -1.84 -0.50 3.19; H4 -1.50 -0.09 4.16; H5 -2.51 -1.36 3.37; H6 -2.40 0.27 2.65; C7 0.12 -1.90 3.19; H8 1.04 -2.18 2.65; H9 -0.47 -2.81 3.37; H10 0.40 -1.44 4.16; W(s) -0.99 -1.40 0.06; W(s) -1.85 1.24 0.03; W(s) 1.78 -1.32 0.03; W(s) 0.89 1.26 0.05"}, "run_times": ["a search for a fragment's poses with the learned potential PET-MAD (74 atoms): 521 s on 16 vCPUs (Intel Xeon).", "relaxations with a learned potential, and not DFT (74 atoms): 30 s on one shared H100.", "rev-vdW-DF2 relaxation of a slab, 6 runs (64 to 74 atoms): 78 to 1,081 s each on 16 vCPUs (AMD EPYC, Intel Xeon).", "rev-vdW-DF2 single point on a slab, with a search for lower electronic states, 3 runs (64 to 74 atoms): 122 to 474 s each on 16 vCPUs (AMD EPYC, Intel Xeon).", "r²SCAN+rVV10 single point on a slab, with a search for lower electronic states, 2 runs (64 to 74 atoms): 151 to 195 s each on 16 vCPUs (AMD EPYC).", "optB88-vdW single point on a slab, with a search for lower electronic states, 2 runs (64 to 74 atoms): 45 to 103 s each on 16 vCPUs (AMD EPYC, Intel Xeon).", "RPBE single point on a slab, with a search for lower electronic states, 2 runs (64 to 74 atoms): 29 to 75 s each on 16 vCPUs (AMD EPYC, Intel Xeon).", "rev-vdW-DF2 force constants of an adsorbate by finite differences in the DFT code, 2 runs (74 atoms): 955 to 1,143 s each on 16 vCPUs (AMD EPYC)."]}